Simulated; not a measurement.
{"property": "binding energies and charge levels of a defect pair", "host": "crystalline InGaZnO₄, with Ga and Zn ordered in rows", "formula": "InGaZnO4", "space_group": "P2/m", "defect": "a vacancy of In next to an interstitial H", "symbol": "v_In–H_i", "method": "The defects' values and the gaps are calculated by DFT, and not measured. The main ones are the hybrid HSE06's, with PBE0's and r²SCAN's beside them where those were obtained. The program is the DFT code, a plane-wave PAW code, at 420 eV, with one mean-value k-point in each supercell. In every functional the cell is held at r²SCAN's lattice, and the host's sites and the distances between them are r²SCAN's. At each charge r²SCAN relaxed many starts in the small cell (sites, bonds made or broken, spins and random moves), and the best of those in the main cell. HSE06 then relaxed the best few at the charges that might be stable, with further starts where a carrier might settle on one atom. PBE0, whose gap is wider, relaxed HSE06's lowest states again. Charged cells have Kumagai and Oba's correction (Phys. Rev. B 89, 195205), by our own code, with the static permittivity. Band edges are the perfect crystal's in the same functional, a hybrid's from a coarse mesh plus r²SCAN's change to a fine one, and they aren't shifted to the measured gap. As a check of the size, r²SCAN's lowest structures were relaxed again in the large cell. There is no spin–orbit coupling, dispersion term or vibrational energy. Each run's spin is collinear and fixed. Open shells with no net spin were tried only on dangling bonds in a covalent crystal, or where some moments had turned over by themselves. Holes on separate anions were mostly tried only with parallel spins, so their net spin is undecided.", "known_error": "Against 60 measured levels of pairs, most of them in Si and none a deep one in an oxide, this method's HSE06 missed by 0.09 eV on average and by at most 0.42, so close levels or spins may be in the wrong order, and 14 of the 60 came out metastable or at or beyond a band's edge. Against 18 measured binding energies HSE06 missed by 0.21 eV on average and by at most 0.74, nearly always binding too strongly. Other functionals' values weren't checked against measurements. Levels in wide-gap oxides and nitrides are probably less sure, since they move with the share of exact exchange. The large cell moved about 95% of r²SCAN's levels and bindings by 0.09 eV or less, though it tends to move a layered host's further. Searching 61 defects again, with three times the random moves, found a lower state in HSE06 for 5 of them, by 0.2 to 0.5 eV, and at 7 of 183 stable charges.", "definitions": "The two parts are nearest neighbours of their kinds of site, and an interstitial lies beside its partner or on an atom beside it. A binding energy is the separate parts' energy less the pair's, so it's positive where they attract. At a fixed charge the parts share it in the cheapest way that their counted states allow, which may leave a hole (h⁺) or an electron (e⁻) to the crystal. At a given Fermi level each has its own stable charge, and electrons come and go at that level. A neutral defect is the lowest of its neutral state and its charged ones with their carriers given to the crystal, at the band's edge or self-trapped. Each charge has the lowest sites, shape and spin that were found for it, so a level may join states on unlike sites. Levels are thermodynamic. Stable charges, structures and unlabelled values are HSE06's. A level at or just beyond an edge is of a localised state, and may lie inside the real gap, above all where HSE06's is too narrow. Another functional's values are for the same charges, from its own valence band, and may lie outside its own gap. They're left out where no such state was obtained in it, or its lowest isn't counted. A state isn't counted if a carrier has over 30% of its weight spread on the far half of the atoms, so shallow, hydrogen-like levels are missing, and such a donor or acceptor shows as charged across the gap. Nor is one in which the host breaks down at an extreme charge, by joining its anions with more holes than the parts bring or by further atoms leaving their sites, though most that have a milder charge's shape do count, as do most pairs with v_O at +2. Such states weren't searched in full. A state's energy is its cell's less the perfect cell's, with its electrons exchanged at the valence band's top and no reservoir for its atoms. Its nearest atoms are in Å from its middle. An atom's moment is the spin in its share of the cell, which can be a neighbour's dangling bond's. A small v is a vacancy.", "notes_with_values_in_HSE06_unless_they_name_another_method": ["Some of these results are doubtful; see the notes after them."], "band_gap_eV": {"HSE06": 2.98, "PBE0": 3.68, "r2SCAN": 1.78}, "binding_energies": {"at_fixed_charge": [{"reaction": "v_In(0) + H_i(+1) + h⁺ → v_In–H_i(+2)", "binding_eV": {"HSE06": 1.79}}, {"reaction": "v_In(0) + H_i(+1) → v_In–H_i(+1)", "binding_eV": {"HSE06": 1.64, "PBE0": 1.64, "r2SCAN": 1.61, "r2SCAN_in_the_large_cell": 1.53}}, {"reaction": "v_In(-2) + H_i(+1) → v_In–H_i(-1)", "binding_eV": {"HSE06": 2.22, "PBE0": 2.22, "r2SCAN": 2.16, "r2SCAN_in_the_large_cell": 2.16}}, {"reaction": "v_In(-3) + H_i(+1) → v_In–H_i(-2)", "binding_eV": {"HSE06": 2.42, "PBE0": 2.42, "r2SCAN": 2.41, "r2SCAN_in_the_large_cell": 2.42}}], "by_fermi_level_in_HSE06": [{"fermi_level": "the valence band's top", "reaction": "v_In(0) + H_i(+1) → v_In–H_i(+2) + e⁻", "binding_eV": {"HSE06": 1.79}}, {"fermi_level": "mid-gap", "reaction": "v_In(-3) + H_i(+1) → v_In–H_i(-2)", "binding_eV": {"HSE06": 2.42}}, {"fermi_level": "the conduction band's bottom", "reaction": "v_In(-3) + H_i(+1) → v_In–H_i(-2)", "binding_eV": {"HSE06": 2.42}}], "between_neutral_defects_in_HSE06": {"binding_eV": {"HSE06": 3.19}, "with_their_carriers_in_the_crystal": ["H_i(+1)"]}}, "stable_charges_in_HSE06": [2, 1, -1, -2], "charge_transition_levels": [{"transition": "(+2/+1)", "above_valence_band_eV": {"HSE06": 0.15, "PBE0": 0.54}, "below_conduction_band_in_HSE06_eV": 2.83}, {"transition": "(+1/-1)", "above_valence_band_eV": {"HSE06": 1.09, "PBE0": 1.47, "r2SCAN": -0.02, "r2SCAN_in_the_large_cell": -0.06}, "below_conduction_band_in_HSE06_eV": 1.89}, {"transition": "(-1/-2)", "above_valence_band_eV": {"HSE06": 1.24, "PBE0": 1.63, "r2SCAN": 0.45, "r2SCAN_in_the_large_cell": 0.46}, "below_conduction_band_in_HSE06_eV": 1.74}], "levels_of_metastable_charges_between": [{"transition": "(+1/0)", "above_valence_band_eV": {"HSE06": 1.43, "r2SCAN": 0.01}, "below_conduction_band_in_HSE06_eV": 1.55}, {"transition": "(0/-1)", "above_valence_band_eV": {"HSE06": 0.75, "r2SCAN": -0.05}, "below_conduction_band_in_HSE06_eV": 2.23}], "parts_alone": {"v_In": {"stable_charges_in_HSE06": [0, -2, -3], "charge_transition_levels": [{"transition": "(0/-2)", "above_valence_band_eV": {"HSE06": 1.38, "PBE0": 1.76, "r2SCAN": 0.25, "r2SCAN_in_the_large_cell": 0.26}, "below_conduction_band_in_HSE06_eV": 1.6}, {"transition": "(-2/-3)", "above_valence_band_eV": {"HSE06": 1.45, "PBE0": 1.84, "r2SCAN": 0.7, "r2SCAN_in_the_large_cell": 0.71}, "below_conduction_band_in_HSE06_eV": 1.53}], "levels_of_metastable_charges_between": [{"transition": "(0/-1)", "above_valence_band_eV": {"HSE06": 1.49, "PBE0": 1.86, "r2SCAN": 0.08, "r2SCAN_in_the_large_cell": 0.11}, "below_conduction_band_in_HSE06_eV": 1.49}, {"transition": "(-1/-2)", "above_valence_band_eV": {"HSE06": 1.27, "PBE0": 1.66, "r2SCAN": 0.43, "r2SCAN_in_the_large_cell": 0.41}, "below_conduction_band_in_HSE06_eV": 1.71}]}, "H_i": {"stable_charges_in_HSE06": [1], "charge_transition_levels": []}}, "states": [{"method": "HSE06", "charge": 2, "stable_for_fermi_levels_eV": [0.0, 0.15], "net_spin_μB": 2, "structure": "One H lies between the sites, with 1 O at 0.98 Å. A 6-fold site of In is empty, 1.25 Å from the H. Of the host's other atoms, these have drawn together: O–In from 3.38 to 2.38 Å and O–O from 2.86 to 1.30 Å. Of the host's other atoms, these have drawn apart: O–Ga from 1.94 to 2.98 Å and Zn–O from 1.98 to 2.90 Å. Its largest moments, in μB, are 0.92 on O, 0.53 on O and 0.42 on O.", "energy_eV": {"HSE06": 5590.524}, "of_which_Kumagai_Oba_correction_eV": 0.106, "nearest_atoms": ["H -0.38 -0.28 -0.41", "O -1.24 -0.69 -0.64", "O 1.37 -0.29 -0.08", "O 1.80 0.56 0.81", "O -1.38 1.31 1.63", "O 0.41 2.41 -0.81", "Zn -1.28 -0.69 -2.68", "O 0.31 -1.95 1.66", "O 0.44 0.31 -2.82", "In -1.27 -2.63 0.46", "In -2.93 0.25 0.35", "O 3.74 0.42 3.16"]}, {"method": "HSE06", "charge": 1, "stable_for_fermi_levels_eV": [0.15, 1.09], "net_spin_μB": 1, "structure": "One O lies between the sites, with 1 O at 1.30 Å and 1 In at 2.26 Å. One H lies between the sites, with 1 O at 0.97 Å. A 6-fold site of In is empty, 1.63 Å from the O and 1.21 Å from the H. A 4-fold site of O is empty, 1.90 Å from the O and 3.36 Å from the H. The two empty sites are 2.15 Å apart. Those two atoms are 2.42 Å apart. Of the host's other atoms, these have drawn together: O–In from 3.38 to 2.31 Å. Its largest moments, in μB, are 0.54 on O and 0.41 on O.", "energy_eV": {"HSE06": 5590.675}, "of_which_Kumagai_Oba_correction_eV": -0.055, "nearest_atoms": ["O 0.95 -0.19 -0.50", "H -1.44 -0.56 -0.66", "O -2.20 -1.05 -0.97", "O 0.94 -1.30 -1.17", "In 2.98 -0.09 0.48", "Zn 1.05 0.82 3.32", "O -2.35 0.93 1.24", "In 1.05 2.89 -0.09", "O -0.60 -2.24 1.26", "O -0.56 2.04 -1.11", "O 2.73 0.04 2.77", "Zn -2.23 -1.06 -3.01", "O 2.70 1.72 -0.70", "In -3.84 -0.08 0.15", "In -2.20 -2.99 0.12", "O -0.54 -0.04 -3.20", "Ga 1.02 -1.06 -3.25", "O -0.61 -0.15 3.29", "O 1.14 2.74 3.35", "In 1.03 -3.08 0.24", "O 2.70 -2.09 1.06"], "next_state_found": {"method": "HSE06", "higher_by_eV": {"HSE06": 0.08}, "net_spin_μB": 1, "structure": "One H lies between the sites, with 1 O at 0.98 Å. A 6-fold site of In is empty, 1.25 Å from the H. Of the host's other atoms, these have drawn together: O–In from 3.38 to 2.39 Å and O–O from 2.86 to 1.30 Å. Of the host's other atoms, these have drawn apart: O–Ga from 1.94 to 2.98 Å and Zn–O from 1.98 to 2.91 Å. Its largest moments, in μB, are 0.53 on O and 0.42 on O."}}, {"method": "HSE06", "charge": 0, "stable_for_fermi_levels_eV": null, "net_spin_μB": 0, "structure": "One O lies between the sites, with 1 O at 1.45 Å and 1 In at 2.08 Å. One H lies between the sites, with 1 O at 0.97 Å. A 6-fold site of In is empty, 1.50 Å from the O and 1.16 Å from the H. A 4-fold site of O is empty, 1.72 Å from the O and 3.31 Å from the H. The two empty sites are 2.15 Å apart. Those two atoms are 2.31 Å apart. Of the host's other atoms, these have drawn together: O–In from 3.38 to 2.49 Å.", "energy_eV": {"HSE06": 5592.105}, "of_which_Kumagai_Oba_correction_eV": 0}, {"method": "HSE06", "charge": -1, "stable_for_fermi_levels_eV": [1.09, 1.24], "net_spin_μB": 1, "structure": "One H lies between the sites, with 1 O at 0.97 Å. A 6-fold site of In is empty, 1.22 Å from the H. Its largest moments, in μB, are 0.92 on O.", "energy_eV": {"HSE06": 5592.859}, "of_which_Kumagai_Oba_correction_eV": 0.298, "nearest_atoms": ["H -0.41 -0.24 -0.38", "O -1.21 -0.70 -0.67", "O 0.43 2.29 -0.78", "O 2.21 1.27 1.53", "O 2.21 -0.78 -0.79", "O 0.39 -1.87 1.57", "O -1.43 1.27 1.58", "Zn -1.22 -0.71 -2.70", "In -1.21 -2.63 0.44", "In -2.89 0.26 0.45", "O 0.48 0.28 -2.90"], "next_state_found": {"method": "HSE06", "higher_by_eV": {"HSE06": 0.21}, "net_spin_μB": 1, "structure": "One H lies between the sites, with 1 O at 0.97 Å. A 6-fold site of In is empty, 1.20 Å from the H. Its largest moments, in μB, are 0.90 on O."}}, {"method": "HSE06", "charge": -2, "stable_for_fermi_levels_eV": [1.24, 2.98], "net_spin_μB": 0, "structure": "One H lies between the sites, with 1 O at 0.97 Å. A 6-fold site of In is empty, 1.20 Å from the H.", "energy_eV": {"HSE06": 5594.101}, "of_which_Kumagai_Oba_correction_eV": 0.847, "nearest_atoms": ["H -0.41 -0.23 -0.37", "O -1.21 -0.69 -0.67", "O 2.26 1.29 1.46", "O 0.41 2.33 -0.83", "O 0.38 -1.88 1.55", "O 2.24 -0.81 -0.84", "O -1.45 1.27 1.57", "Zn -1.22 -0.71 -2.71", "In -1.22 -2.63 0.43", "In -2.90 0.26 0.43", "O 0.48 0.27 -2.93"], "next_state_found": {"method": "HSE06", "higher_by_eV": {"HSE06": 0.18}, "net_spin_μB": 0, "structure": "One H lies between the sites, with 1 O at 0.97 Å. A 6-fold site of In is empty, 1.17 Å from the H."}}], "search": {"charges_tried": [-4, -3, -2, -1, 0, 1, 2, 3, 4], "r2SCAN_relaxations_in_the_small_cell": 504, "r2SCAN_relaxations_in_the_main_cell": 50, "HSE06_relaxations": 35}, "host_crystal": {"lattice": "relaxed in r²SCAN", "primitive_cell_Å": ["6.6339 0.0247 0.0277", "-1.6478 2.8541 0.0000", "1.6985 0.9806 8.6079"], "atoms_Å": ["Ga 1.6543 2.8578 0.0470", "In 1.6927 2.8800 5.5759", "Ga 0.0327 1.9216 2.4968", "O 1.6350 2.8467 2.2002", "O 0.0520 1.9327 0.3436", "O 6.6606 1.9428 4.4664", "O 5.0066 0.9878 6.7130", "Zn 1.6929 0.9774 8.5639", "In 5.0097 2.8923 5.5897", "Zn 3.3403 1.9285 2.5878", "O 5.0529 2.9173 2.3209", "O 3.2680 1.8868 0.2505", "O 3.3670 1.9440 4.5695", "O 1.6662 0.9620 6.5822"], "static_permittivity_in_r2SCAN_xx_yy_zz": [9.2, 9.1, 17.2], "supercells": {"small": {"atoms": 84, "nearest_image_Å": 9.9}, "main": {"atoms": 168, "nearest_image_Å": 13.2, "matrix": [[-2, -3, 1], [0, 3, -1], [-1, -3, -1]], "k_point": [0.147, 0.187, -0.292]}, "large": {"atoms": 336, "nearest_image_Å": 17.3}}}, "notes_on_the_results": {"notes_with_values_in_HSE06_unless_they_name_another_method": ["v_In–H_i(+2) is metastable: in r²SCAN the same atoms are 0.85 eV lower as another defect, which isn't counted and wasn't itself searched. There: One O lies 0.98 Å from a 6-fold site of In, with 2 O at 1.45 Å and 1 H at 1.85 Å. One H lies between the sites, with 1 O at 0.98 Å. A 4-fold site of O is empty, 1.93 Å from the O and 2.66 Å from the H. Those two atoms are 1.85 Å apart. Of the host's other atoms, these have drawn together: O–In from 3.38 to 2.46 Å and In–O from 3.38 to 2.44 Å.", "v_In–H_i(+2) has more bonds between the host's anions than at -2, so its further holes may be held by the rearranged host as much as by the defect.", "v_In–H_i(+1) has more of the host's atoms off their sites than at -2, so its further carriers may be held by the rearranged host as much as by the defect.", "v_In–H_i(0) has more of the host's atoms off their sites than at -2, so its further carriers may be held by the rearranged host as much as by the defect.", "v_In–H_i(+2) has a state in which atoms of the host have joined or left their sites to take the further holes, which isn't counted. It would lie under the less positive charges for a Fermi level below 0.74 eV. The state that is given lies 0.59 eV above it.", "v_In–H_i(+3) has a state in which atoms of the host have joined or left their sites to take the further holes, which isn't counted. It would lie under the less positive charges for a Fermi level below 0.33 eV.", "v_In(0) has more of the host's atoms off their sites than at -3, so its further carriers may be held by the rearranged host as much as by the defect.", "v_In(+1) has a state in which atoms of the host have joined or left their sites to take the further holes, which isn't counted. It would lie under the less positive charges for a Fermi level below 0.60 eV."]}, "run_times": ["search of many r²SCAN relaxations, four at a time, in the small cell, 14 runs (83 to 85 atoms): 1,112 to 4,020 s each on 16 vCPUs (AMD EPYC, Intel Xeon).", "r²SCAN relaxation, in the main cell, 51 runs: 69 to 665 s each on 8 vCPUs (AMD EPYC, Intel Xeon).", "HSE06 band edges, in the primitive cell (14 atoms): 20 s on 32 vCPUs (AMD EPYC).", "r²SCAN band edges, in the primitive cell, 2 runs (14 atoms): 8 to 75 s each on 32 vCPUs (AMD EPYC).", "HSE06 relaxation, in the main cell, 35 runs: 7 to 41 s each on one H100.", "r²SCAN relaxation, in the large cell: 64 s on 32 vCPUs (AMD EPYC).", "r²SCAN relaxation, in the large cell, 3 runs: 7 to 15 s each on one H100.", "PBE0 relaxation, in the main cell, 5 runs: 6 to 24 s each on one H100.", "PBE0 band edges, in the primitive cell (14 atoms): 19 s on 32 vCPUs (AMD EPYC)."]}